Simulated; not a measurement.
{"step": "PtF6* → PtF5* + F*", "face": "Pt(111)", "about": "Part of a network of reactions for the thermal atomic layer deposition of Pt on itself. The slab was cut from the crystal at rev-vdW-DF2's lattice (a = 3.954 Å), and is 6.8 Å thick, with its lowest 50% of atoms held. In rev-vdW-DF2's tests of this slab with Cl, CO and an adatom, a finer k-mesh than the energies' moved an energy of adsorption by up to 0.02 eV (1.5%), a wider cell (where the site was the same) by 0.03 eV (1.7%), and more held layers by 0.04 eV (2.7%), where the percentages are of those energies' mean size.", "method": "Plane-wave PAW DFT in our DFT code. rev-vdW-DF2 made the structures and vibrations, from starts that learned potentials proposed, and r²SCAN+rVV10, optB88-vdW and RPBE are single points on those structures. optB88-vdW is close kin to rev-vdW-DF2, so their agreement shows little, and RPBE has no dispersion, so it binds large fragments too weakly. A star marks what is adsorbed. Each fragment is alone in its cell on a clean face, where a film that grows is crowded and rough. Energies are electronic, with no zero-point energy unless they say so. The slab is Pt76, with its lowest 38 atoms held, in a cell of 1.29 nm² by 25 Å, with a dipole correction. Its k-mesh is 2×2 shifted for structures and 3×3 shifted for energies, which are extrapolated from a Gaussian smearing of 0.2 eV. Each energy had a search for lower electronic states. rev-vdW-DF2's also tested for a magnet, and the other methods have spin only where it found one. Wavenumbers are with the slab held still, so by the reduced mass the stretch of a bond to one of its atoms is too low, by up to about half where that atom is much the lighter. Reactants and products are each at their lowest found, and apart, from runs that aren't among those timed here. For a metal complex that any cycle doses, a whole silane, H2, O2, O3 and N2O, that is only among the forms in which it lands from the gas. Free molecules and solids were relaxed in rev-vdW-DF2 too, in cells and meshes of their own, and each method has one cutoff for them and the slab. Atoms count as bonded within 1.22 times the sum of their covalent radii plus 0.1 Å, and hollows of different stacking aren't told apart.", "search": "The learned potential PET-MAD began 18 scans and 40 guesses with the bonds half made, and refined the lowest, which it also tried at 24 other places. Another learned potential climbed from 32 copies of the lowest tops. DFT tried 4 of the lowest paths, and a lower one may exist. Moves between sites and conformers are taken to be faster than the step. One calculator jumped between all these structures, which is the likely cause of any warning on its trajectory's energy.", "known_errors": ["Against 15 barriers of small molecules on Ru, Rh, Ir and NiAl, derived from measurements (three are those of functionals that match molecular beams, one of them RPBE), the mean absolute error was 0.41 eV (46% of the mean size) in rev-vdW-DF2, 0.50 (55%) in r²SCAN+rVV10, 0.35 (39%) in optB88-vdW and 0.16 (18%) in RPBE. On average rev-vdW-DF2 put the 7 from the gas 0.56 eV (77%) too low, the 5 splittings on the surface 0.29 eV (31%) too low and the 3 recombinations 0.28 eV (22%) too high. In rev-vdW-DF2, 29 differences between them of over 0.2 eV (0.87 on average) were 58% off, and 86% had the right sign. So rev-vdW-DF2 missed our pass mark (0.2 eV and 25%, with differences under 50% off and 85% right in sign). RPBE met it. Trends between faces are barely tested. No measured case had a halogen, a precursor or a large ligand, or was on Mo or a silicide.", "In all 26 whole reactions that were checked against tabulated enthalpies (of metal halides, carbonyls and RuO₄), all four methods put the way from the gaseous precursor to the film too far uphill, by a mean 1.6 to 1.9 eV a molecule (47% to 57% of the mean size). Their spread doesn't show this error, and how it's shared among the steps is unknown.", "A random 162 steps were searched again on PET-MAD alone, about three times as hard and from another seed. In rev-vdW-DF2 its top was over 0.1 eV lower (about 14% of a typical barrier) in 24, and that much higher in 11. Only 10 of the lower ones were converged saddles that lead to the products, and those were at most 0.5 eV lower.", "As a test of the program alone, VASP made r²SCAN+rVV10 single points on the same structures for 1099 steps of smaller fragments without spin. Its barriers differed from our DFT code's by a mean 0.004 eV (0.6% of their mean size), and by at most 0.03."], "outcome": "The top is a saddle that was converged on DFT's forces, with a negative curvature along its mode. DFT relaxations from its two sides gave the structures before and after it. Those could stop at 0.05 eV/Å, so either may be a shelf and no true minimum.", "top_above_the_reactants_eV": {"rev-vdW-DF2": 0.89, "r²SCAN+rVV10": 0.94, "optB88-vdW": 0.87, "RPBE": 0.94, "range": "0.07 eV, 8% of their mean size (0.07 eV without RPBE)"}, "top_above_the_free_molecule_eV": {"rev-vdW-DF2": -2.35, "r²SCAN+rVV10": -3.08, "optB88-vdW": -2.56, "RPBE": -1.25, "range": "1.83 eV, 79% of their mean size (0.73 eV without RPBE)", "signs": "agree"}, "reaction_energy_eV": {"rev-vdW-DF2": -0.27, "r²SCAN+rVV10": -0.34, "optB88-vdW": -0.25, "RPBE": 0.0, "range": "0.34 eV, 158% of their mean size (0.09 eV without RPBE)", "signs": "too near zero to tell"}, "rates": {"about": "By transition-state theory, at kT/h over the highest in free energy of the top and the two sides, with no tunnelling, diffusion or count of equivalent paths. Where two fragments meet, a constant is per site, and is to be multiplied by both coverages. The adsorbate's atoms vibrate harmonically on a rigid slab, with imaginary modes and those under 50 cm⁻¹ raised to that, which understates the entropy of what is loosely bound.", "°C": [200, 300, 400], "forward": {"rev-vdW-DF2_zero_point_change_to_the_top_eV": -0.03, "rev-vdW-DF2_prefactor_over_the_top_at_300_°C_per_s": "1.3e+13", "log10_rate_constant_per_s": {"rev-vdW-DF2": [3.9, 5.5, 6.7], "r²SCAN+rVV10": [3.4, 5.1, 6.4], "optB88-vdW": [4.1, 5.7, 6.9], "RPBE": [3.4, 5.1, 6.3], "range": [0.7, 0.6, 0.6], "range_without_RPBE": [0.7, 0.6, 0.5]}}, "backward": {"rev-vdW-DF2_zero_point_change_to_the_top_eV": 0.0, "rev-vdW-DF2_prefactor_over_the_top_at_300_°C_per_s": "3.3e+12", "log10_rate_constant_per_s": {"rev-vdW-DF2": [0.1, 2.3, 3.8], "r²SCAN+rVV10": [-1.1, 1.3, 3.0], "optB88-vdW": [0.5, 2.6, 4.1], "RPBE": [2.6, 4.3, 5.5], "range": [3.7, 3.0, 2.5], "range_without_RPBE": [1.6, 1.3, 1.1]}}, "from_the_gas": {"about": "Of an ideal gas that is trapped at every collision, and then either leaves or takes this step, on 15 sites a nm².", "collisions_per_site_and_s_at_10_Pa": [4600.0, 4200.0, 3900.0], "log10_chance_per_collision": {"rev-vdW-DF2": [0.0, 0.0, 0.0], "r²SCAN+rVV10": [0.0, 0.0, 0.0], "optB88-vdW": [0.0, 0.0, 0.0], "RPBE": [0.0, 0.0, 0.0], "range": [0.0, 0.0, 0.0], "range_without_RPBE": [0.0, 0.0, 0.0]}}}, "in_rev-vdW-DF2": {"apart": {"PtF6*": "F to 1 Pt (×3)", "PtF5*": "Pt to 1 Pt; F to 1 Pt (×2)", "F*": "F to 1 Pt"}, "along_the_path": {"before": {"eV_against_the_top_on_the_structures_mesh": -0.91, "parting_Pt1–F3_Å": 2.02, "bonded": "F to 1 Pt (×3)"}, "top": {"eV_against_the_top_on_the_structures_mesh": 0.0, "parting_Pt1–F3_Å": 2.61, "bonded": "F to 1 Pt (×3)"}, "after": {"eV_against_the_top_on_the_structures_mesh": -0.43, "parting_Pt1–F3_Å": 3.36, "bonded": "F to 1 Pt (×4)"}}, "at_the_top": {"bonds_to_the_slab_Å": {"F3–Pt(s)": [2.03], "F5–Pt(s)": [2.1], "F7–Pt(s)": [2.1]}, "own_bonds_Å": {"Pt1–F2": 1.95, "Pt1–F4": 1.9, "Pt1–F5": 2.02, "Pt1–F6": 1.9, "Pt1–F7": 2.02}, "bader_charge_e": -1.3, "bader_charges_e": {"Pt1": 1.8, "F2": -0.48, "F3": -0.56, "F4": -0.49, "F5": -0.55, "F6": -0.49, "F7": -0.55}, "work_function_eV": {"clean": 5.95, "with_it": 7.37}, "d_band_centre_of_the_bonded_atoms_when_clean_eV": -2.18, "largest_move_of_a_slab_atom_Å": 0.09, "wavenumbers_cm-1": "119i 36 42 60 63 85 102 135 146 176 224 232 233 316 354 370 465 469 480 608 620", "structure_Å": "Pt1 0.00 0.00 3.30; F2 1.87 0.22 2.80; F3 -2.30 -0.26 2.10; F4 -0.37 1.34 4.60; F5 0.20 -1.58 2.06; F6 -0.06 -1.38 4.60; F7 -0.16 1.58 2.06; Pt(s) -2.42 -0.28 0.08; Pt(s) 0.23 -1.42 -0.04; Pt(s) -0.11 1.45 -0.04"}}, "notes": ["PtF6* is taken as it lands from the gas, with no full bond from its Pt to the slab. A form with one may be much lower, and may be the one in which it lands on another face."], "run_times": ["a search for a fragment's poses with the learned potential PET-MAD (83 atoms): 979 s on 16 vCPUs (Intel Xeon).", "a search for a step's saddles with the learned potential PET-MAD (83 atoms): 1,246 s on 16 vCPUs (AMD EPYC).", "rev-vdW-DF2 search for a saddle and its ends in our DFT code, with the learned potential PET-MAD choosing the steps, 2 runs (83 atoms): 870 to 1,497 s each on 16 vCPUs (AMD EPYC, Intel Xeon).", "rev-vdW-DF2 relaxation of a slab in our DFT code (76 atoms): 85 s on 16 vCPUs (Intel Xeon).", "rev-vdW-DF2 single point on a slab in our DFT code, with a search for lower electronic states, 3 runs (76 to 83 atoms): 26 to 554 s each on 16 vCPUs (AMD EPYC).", "r²SCAN+rVV10 single point on a slab in our DFT code, with a search for lower electronic states, 2 runs (76 to 83 atoms): 201 to 331 s each on 16 vCPUs (AMD EPYC).", "optB88-vdW single point on a slab in our DFT code, with a search for lower electronic states, 2 runs (76 to 83 atoms): 88 to 106 s each on 16 vCPUs (AMD EPYC).", "RPBE single point on a slab in our DFT code, with a search for lower electronic states, 2 runs (76 to 83 atoms): 88 to 90 s each on 16 vCPUs (AMD EPYC, Intel Xeon).", "searches for saddles and their ends with a learned potential, and not DFT (83 atoms): 16 s on one shared H100.", "rev-vdW-DF2 force constants of an adsorbate by finite differences in our DFT code, 2 runs (83 atoms): 450 to 470 s each on 16 vCPUs (AMD EPYC)."]}